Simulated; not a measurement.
{"formula": "C14H28CoN2O12", "space_group": "P-1", "property": "surface energy and band edges", "of": {"face": "(0 1 1)", "termination": "HO2, with H at 0.12 Å beneath it as cut"}, "method": {"name": "r²SCAN+U+rVV10 (U = 2.3 eV on Co) on a slab, with HSE06 for the band edges that are marked so", "program": "dft", "known_error": "Magnets with a gap are untested, and on ten faces of other crystals ionisation energies were on average 0.8 eV too low in r²SCAN and 0.4 eV off in HSE06, and up to 1.7 and 1.1 too low. No slab in those tests had a U."}, "notes": ["The slab was started in the crystal's magnetic order, and no other was tried at the face.", "Layers, chains or molecules can stay where the learned potential left them, with forces under the limit, so the outer atoms' moves are unsure.", "The moments are sizes, for each element's outermost atoms, however deep those lie. Each is within a sphere whose radius is about 0.4 of its atom's shortest bond, so a change in that bond at the face changes the value by that alone.", "The cut breaks only hydrogen bonds, 5.3 H···O (1.59 to 1.74 Å) per nm², for the two new faces together.", "In the slab's middle, the orbitals that have a U started from the crystal's own filling. Near its faces they went on from a thinner slab's, which had started from that too. The free atoms were slightly shaken. The outer ions' other fillings weren't searched, and one may lie lower.", "The slab is bare and stoichiometric. A learned potential (PET-OMat) chose its cut and starting positions, from which r²SCAN+U+rVV10 relaxed it, with its middle held. A reconstruction may have been missed.", "The remaining notes are on the crystal's structure and ground state.", "In our tests on oxides, the gap in r²SCAN with a U missed measured ones by 0.5 eV on average, and was about as often too wide as too narrow.", "r²SCAN+U+rVV10 can choose the wrong magnetic order, or give one to a crystal that really has none."], "caution": "Some of these results are doubtful; see the notes after them.", "values": {"surface_energy_J_per_m2": 0.3, "ionisation_energy_eV": 6.16, "electron_affinity_eV": 3.83, "ionisation_energy_hse06_eV": 6.7, "electron_affinity_hse06_eV": 3.48, "gap_at_face_eV": 2.33, "tensile_surface_stress_averaged_over_directions_N_per_m": 0.2, "outer_atoms_move_out_from_slab_middle_A": {"O": 0.0, "H": -0.05}, "moment_within_spheres_of_topmost_atoms_μB": {"Co": 2.62}, "their_moment_within_spheres_in_the_crystal_μB": {"Co": 2.62}}, "structure": {"cell": {"a": 6.863, "b": 7.685, "c": 9.737, "alpha": 79.44, "beta": 87.6, "gamma": 71.03}, "sites": [["N", "2i", 0.0417, 0.8069, 0.1898], ["H", "2i", 0.0631, -0.0206, 0.6969], ["H", "2i", 0.094, 0.1806, 0.4775], ["H", "2i", 0.114, 0.3525, 0.3026], ["H", "2i", 0.1375, 0.5759, 0.0937], ["H", "2i", 0.2422, 0.1934, 0.0178], ["H", "2i", 0.2464, 0.0865, 0.1718], ["H", "2i", 0.303, 0.7646, 0.868], ["H", "2i", 0.3974, 0.8112, 0.9999], ["H", "2i", 0.3595, 0.4049, 0.5873], ["H", "2i", 0.3726, 0.3854, 0.8407], ["H", "2i", 0.4158, 0.902, 0.4046], ["H", "2i", 0.3906, 0.6228, 0.3652], ["H", "2i", 0.4373, 0.176, 0.8134], ["H", "2i", 0.5082, 0.0548, 0.334], ["Co", "1a", 0, 0, 0], ["C", "2i", 0.0097, 0.5637, 0.4353], ["C", "2i", 0.0209, 0.1292, 0.6916], ["C", "2i", 0.0385, 0.2441, 0.5682], ["C", "2i", 0.0755, 0.4982, 0.3107], ["C", "2i", 0.0892, 0.6231, 0.1919], ["C", "2i", 0.3991, 0.6425, 0.6492], ["C", "2i", 0.4745, 0.4765, 0.5756], ["O", "2i", 0.1539, 0.1554, 0.0919], ["O", "2i", 0.2832, 0.8582, 0.9307], ["O", "2i", 0.3423, 0.6085, 0.7739], ["O", "2i", 0.3978, 0.8016, 0.5868], ["O", "2i", 0.3986, 0.2528, 0.8865], ["O", "2i", 0.4331, 0.9729, 0.3128]], "relaxed_in": "r²SCAN+U+rVV10 (U = 2.3 eV on Co)", "starting_structure": "a measured one from the Crystallography Open Database", "slab": {"atoms": 171, "thickness_A": 18.9, "surface_cell": {"a": 6.86, "b": 11.24, "gamma": 79.3}}}, "ground_state": {"method": "r²SCAN+U+rVV10", "program": "dft", "energy_above_hull_meV_per_atom": 94, "magnetic_order": "ferromagnetic", "kind_of_order_is_decided_in_this_method": false}, "notes_on_the_results": {"notes": ["In HSE06 the crystal and the slab may have their open shells in different states, so its band edges are less sure.", "The remaining notes are on the crystal's structure and ground state.", "Its volume ends 7% smaller than in the measured structure from which it began. The calculation leaves out thermal and zero-point expansion.", "The lowest calculated mixture of competing phases rests on the fitted energy of Co, with which that metal's compounds are usually off by 0.1 eV for each of its atoms, and seldom by over 0.3. Alloys and other metal-rich compounds of Co are left out in r²SCAN+U+rVV10, and one of them might lower the mixture.", "The magnetic order is undecided, since the lowest states are too close to rank with confidence."]}, "run_times": {"this_property": ["The learned potential PET-OMat, first guess at the structure, which DFT may not use (57 atoms): 30 s on 4 vCPUs (Intel Xeon).", "The learned potential PET-OMat, screening and relaxations of candidate slabs, 6 runs: from 8 s (at most 96 atoms) to 17 min (at most 200 atoms, 12 faces) on 16 vCPUs, summing to 28 min.", "r²SCAN+U+rVV10 single point, 18 runs (spin-polarised): from 15 s (57 atoms, 24 k-points) to 16 min (171 atoms, 48 k-points, cell with vacuum) on 16 vCPUs, summing to 48 min.", "r²SCAN+U+rVV10 relaxation in a fixed cell, 9 runs (spin-polarised): from 55 s (57 atoms, 24 k-points, 8 steps) to 9.9 min (171 atoms, 6 k-points, cell with vacuum, 20 steps) on 16 vCPUs, summing to 30 min.", "r²SCAN+U+rVV10 single point with band energies, 4 runs (spin-polarised): from 13 s (57 atoms, 18 k-points, bands at 1 k-point) to 4.5 min (171 atoms, 6 k-points, bands at 17 k-points, cell with vacuum) on 16 vCPUs, summing to 11 min.", "HSE06 single point with band energies (57 atoms, 18 k-points, bands at 2 k-points, spin-polarised): 2.8 min on 16 vCPUs (Intel Xeon).", "HSE06 single point, 3 runs (114 atoms, 4 k-points, spin-polarised, cell with vacuum): 2.8 to 4.0 min each on 16 vCPUs (AMD EPYC), summing to 11 min.", "Together these used 35 vCPU-hours.", "These runs were for 5 cuts of its faces together."]}}